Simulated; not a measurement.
{"formula": "FeCo5Ga4", "space_group": "P4/mmm", "property": "magnetocrystalline anisotropy and orbital moments", "method": {"name": "r²SCAN with spin–orbit coupling, in the projected form, by second variation, summed by tetrahedra", "program": "dft", "known_error": "On 20 ferromagnetic metals in our tests, given their measured structures and orders, it had the measured easy direction for 16 and the anisotropy constant within a factor of two for 10, but another order can reverse its sign. r²SCAN has no unique form for spins that can tilt. On 60 random magnets with small cells, in the DFT code but with smearing, older PAW data and coarser k-meshes, the spin–orbit part in its multicollinear form, which we trust less, differed from the projected form's by a median of 21%, and had the other sign for 6. In the projected form, second variation came within 10% of self-consistent runs for 56 of the 58 of those that had both."}, "notes": ["The anisotropy is for 0 K, and includes the dipolar energy. We haven't tested the orbital moments against measurements.", "The remaining notes are on the crystal's structure and ground state.", "r²SCAN puts the magnetic metals Cr, Fe and Co too low in energy beside many of their compounds, so one that has been made can seem unstable, most of all where that element is among its competing phases.", "r²SCAN can give a metal moments that are too large, or that the real one lacks, and can choose the wrong order."], "values": {"anisotropy_constant_MJ_per_m3": -0.25, "anisotropy_energy_meV_per_magnetic_atom": -0.031, "easy_plane_at_right_angles_to": "c", "direction_is_clear_of_the_k_point_error": true, "field_that_turns_it_out_of_the_plane_T": 1.3, "spin_magnetisation_T": 0.5, "orbital_moments_μB": {"spins along c": {"Fe": 0.048, "Co1": 0.026, "Co2": 0.051, "Co3": 0.029}, "spins along a": {"Fe": 0.046, "Co1": 0.032, "Co2": 0.051, "Co3": 0.038}}}, "structure": {"cell": {"a": 2.885, "c": 13.982}, "sites": [["Fe", "1a", 0, 0, 0], ["Co", "1d", 0.5, 0.5, 0.5], ["Co", "2h", 0.5, 0.5, 0.0969], ["Co", "2h", 0.5, 0.5, 0.2996], ["Ga", "2g", 0, 0, 0.1991], ["Ga", "2g", 0, 0, 0.3999]], "relaxed_in": "r²SCAN", "starting_structure": "a calculated one from the Alexandria database"}, "ground_state": {"method": "r²SCAN", "program": "dft", "energy_above_hull_meV_per_atom": 14, "magnetic_order": "ferrimagnetic"}, "notes_on_the_results": {"notes": ["In the calculated order, spins are parallel out to 2.71 Å, and opposed in all of the Co1–Co3 pairs at 2.80 Å and in all of the Co2–Co3 pairs at 2.83 Å. An element's sites are numbered as they come in the structure. The real crystal's pattern can be another.", "Spin–orbit coupling is added to the collinear state by second variation. In r²SCAN the spin moments within atomic spheres are Fe 3.08, Co1 0.76, Co2 1.50, Co3 −0.79 μB. The magnetic atoms are taken to be those of Fe, Co1, Co2 and Co3.", "The spins lie in the plane at right angles to c. Along c they cost 0.0305 meV per magnetic atom more, so K = −0.252 MJ/m³, to within about 0.012 from the k-points and how they are summed.", "In meV per magnetic atom, the energy along a less that along c is made of +0.014 from spin–orbit coupling in second variation with smearing, +0.000 from removing the smearing and −0.044 from the dipolar fields between the atoms (without a sample's shape). Half the change in each element's spin–orbit energy is Fe +0.010, Co −0.008, Ga +0.012. That splits what two elements cause together equally between them, and would add up to the first part if second order were exact.", "Orbital moments are means over a site's atoms, projected on orthogonalised (Löwdin) atomic orbitals, in second variation, and positive where parallel to the atom's spin.", "As a magnet it has no easy axis, and so no magnetic hardness.", "The dipolar part is summed over the spin density of the run without spin–orbit coupling. It leaves out each atom's field on itself, taking an atom to be all the points that lie nearest to it.", "In its projected form, r²SCAN sees the spin density only along the direction that is being tested, so a tilt of the spins away from that direction has no exchange field.", "The finest k-mesh has 4,056 points. The directions' energies are summed on it by tetrahedra, which have no smearing but converge more slowly with the k-mesh. The density, the spin and orbital moments and the elements' shares have a Gaussian smearing of 0.1 eV. The PAW data and the cutoff, of 561 eV, are the defaults of the DFT code."]}, "run_times": {"this_property": ["r²SCAN single point (10 atoms, 507 k-points, spin-polarised): 20 s on 4 vCPUs (Intel Xeon).", "NumPy and SciPy, dipolar sum over the spin density: 4 s on 4 vCPUs (Intel Xeon).", "r²SCAN single point with force-theorem magnetic anisotropy, continued from the converged state (10 atoms, 507 k-points, 4,056-point k-mesh for the non-self-consistent bands, spin-polarised): 4.7 min on 4 vCPUs (Intel Xeon).", "Together these used 21 vCPU-minutes."]}}